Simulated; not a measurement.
{"formula": "Ca2NiTa2O8", "space_group": "C2/c", "property": "relaxed structure and formation energy", "method": {"name": "r²SCAN+U (U = 2.4 eV on Ni)", "program": "dft", "known_error": "On oxides and halides with a U in our tests, it missed measured formation enthalpies by 0.03 eV per atom and volumes by 1% on average. Its competing phases and elements may have used any of our builds. Put on one zero, their energies agreed within 0.13 meV per atom in nine of ten, but about one magnetic run in fifty ended in another state."}, "notes": ["A learned potential took the relaxation's first steps, and DFT finished it. No distortion of lower symmetry was looked for, except any that an order of spins or orbitals brings, so the crystal may be unstable against one.", "The values with spin–orbit coupling rest on a further run, with no atom moved and the spins started along c. All the others leave it out.", "The hull is built from a list of measured and predicted phases of these elements, in the same method. Most of those were relaxed by a learned potential and then loosely by DFT, which in a few left the potential's cell as it was.", "The energies of the metals with a U, and of O₂, F₂ and Cl₂, each have a shift that is fitted to measured formation enthalpies.", "A label such as O1 counts that element's sites, in the structure's order.", "The formation energy is relative to fcc Ca, Ni's fitted energy, bcc Ta and O₂'s fitted energy.", "In our tests on oxides of divalent Mn or Ni, the gap in r²SCAN with a U was mostly too narrow, by up to 1.8 eV.", "r²SCAN+U can choose the wrong magnetic order, or give one to a crystal that really has none."], "caution": "Some of these results are doubtful; see the notes after them.", "structure": {"cell": {"a": 18.659, "b": 6.214, "c": 5.414, "beta": 91.31}, "sites": [["Ca", "8f", 0.2072, 0.1857, 0.2439], ["Ni", "4e", 0, 0.1321, 0.25], ["Ta", "8f", 0.1096, 0.347, 0.7592], ["O", "8f", 0.056, 0.1413, 0.5856], ["O", "8f", 0.068, 0.3712, 0.0966], ["O", "8f", 0.1804, 0.4443, 0.5078], ["O", "8f", 0.1837, 0.1488, 0.8433]], "relaxed_in": "r²SCAN+U (U = 2.4 eV on Ni)", "before_relaxation": {"source": "a calculated one from the Materials Project", "space_group": "C2/c", "cell": {"a": 18.836, "b": 6.334, "c": 5.44, "beta": 91.51}, "sites": [["Ca", "8f", 0.2079, 0.1733, 0.2421], ["Ni", "4e", 0, 0.1334, 0.25], ["Ta", "8f", 0.1099, 0.3502, 0.75], ["O", "8f", 0.0563, 0.1416, 0.5824], ["O", "8f", 0.0679, 0.3741, 0.0869], ["O", "8f", 0.1792, 0.4382, 0.4899], ["O", "8f", 0.1851, 0.1558, 0.8392]]}}, "values": {"formation_energy_eV_per_atom": -2.962, "energy_above_hull_meV_per_atom": 123, "band_gap_eV": 3.7, "gap_is_direct": false, "least_direct_gap_eV": 4.02, "density_g_per_cm3": 6.66, "volume_Å3_per_atom": 12.07, "magnetic_order": "ferromagnetic", "kind_of_order_is_decided_in_this_method": false, "net_moment_μB_per_formula_unit": 2.0, "formation_energy_with_spin_orbit_eV_per_atom": -2.959, "band_gap_with_spin_orbit_eV": 3.69, "dimensions_of_bonding": 3, "is_polar": false, "nearest_neighbours_Å": {"Ta–O": 1.86, "Ni–O": 2.08, "Ca–O": 2.19}, "neighbours": {"Ca": "8 O at 2.19 to 2.94 Å [1 more O at 3.29 Å]", "Ni": "6 O (2 at 2.08, 2 at 2.13 and 2 at 2.19 Å) [NiO₆ octahedron, angles 78 to 98°]", "Ta": "6 O at 1.86 to 2.27 Å [TaO₆ octahedron, uneven bonds, angles 69 to 107°]", "O1": "1 Ta at 1.86 Å and 2 Ni at 2.08 and 2.19 Å", "O2": "2 Ta at 2.01 and 2.10 Å, 1 Ni at 2.13 Å and 1 Ca at 2.93 Å", "O3": "2 Ta at 2.01 and 2.27 Å and 3 Ca (1 at 2.21, 1 at 2.59 and 1 at 2.67 Å)", "O4": "1 Ta at 1.90 Å and 3 Ca (1 at 2.19, 1 at 2.21 and 1 at 2.34 Å)"}, "shortest_distances_of_other_pairs_Å": {"Ni–Ni": 3.17, "Ca–Ca": 3.22, "Ta–Ta": 3.31, "Ca–Ta": 3.31, "Ni–Ta": 3.61, "Ca–Ni": 3.88}, "lowest_mixture_of_other_formulas": [{"formula": "Ca2Ta2O7", "space_group": "P2_1", "share_of_atoms": 0.846, "formation_energy_eV_per_atom": -3.422, "structure_is_by_analogy": true}, {"formula": "NiO", "space_group": "Fm-3m", "share_of_atoms": 0.154, "formation_energy_eV_per_atom": -1.234, "structure_is_from": "the Materials Project"}], "energy_above_that_mixture_meV_per_atom": 123}, "notes_on_the_results": {"notes": ["Another state ties with parallel spins, which are shown by convention.", "Through its 8 O, Ca shares faces with 3 Ca and 3 Ta, edges with 3 Ca, and corners with 2 Ca, 1 Ni and 4 Ta. Through its 6 O, Ni shares edges with 2 Ni, and corners with 2 Ca and 8 Ta. Through its 6 O, Ta shares faces with 3 Ca, edges with 2 Ta, and corners with 4 Ca and 4 Ni.", "No other structure of this formula was found to lie lower.", "The magnetic order is undecided, since the lowest states are too close to rank with confidence.", "The gap depends on the order: in r²SCAN+U and on the same k-points, another state, with opposed spins and no net moment, has a gap that is 0.14 eV wider.", "Occupations of the d shells' natural orbitals, out of 1 for each spin, with U = 2.4 eV on Ni: Ni, majority 1.00 × 3, 0.99 × 2 and minority 1.00 × 3, 0.13, 0.11.", "The band gap runs from the top of the valence bands at a point near k = (0.57, 0, −0.36) in the majority spin to the bottom of the conduction bands at Γ in the other. The least direct gap within one spin lies at a point near k = (1, 0.07, 0). Here k is in the reciprocal axes of the conventional cell."]}, "run_times": {"relaxation_and_ground_state": ["The learned potential PET-OMat, first guess at the structure, which DFT may not use (26 atoms): 11 s on 4 vCPUs (AMD EPYC).", "r²SCAN+U single point, 16 runs (spin-polarised): from 8 s (26 atoms, 36 k-points, light settings) to 72 s (52 atoms, 60 k-points) on 16 vCPUs, summing to 6.2 min.", "r²SCAN+U single point (26 atoms, 36 k-points, light settings): 14 s on 4 vCPUs (AMD EPYC).", "r²SCAN+U relaxation (26 atoms, 36 k-points, spin-polarised, 7 steps): 14 s on 16 vCPUs (AMD EPYC).", "r²SCAN+U single point with band energies, 4 runs (26 atoms, spin-polarised): from 14 s (25 k-points, bands at 17 k-points) to 33 s (120 k-points, bands at 76 k-points) on 16 vCPUs (AMD EPYC), summing to 98 s.", "r²SCAN+U+SOC single point with band energies (26 atoms, 25 k-points, bands at 17 k-points): 28 s on 16 vCPUs (AMD EPYC).", "Together these used 2.3 vCPU-hours."]}}